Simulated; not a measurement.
{"material": "amorphous Si₀.₆Nb₀.₄O₂.₂ on InP", "family": "amorphous insulators on silicon, germanium and other cubic channels", "design": {"channel": "InP", "host": "Si", "guest": "Nb", "share": 0.4, "nitrogen": 0}, "what": "one periodic stack of amorphous Si₀.₆Nb₀.₄O₂.₂ and InP(001), with two interfaces", "formula": "In48Nb18O111P40Si27", "method": "A stack is periodic, with two abrupt interfaces on InP(001), and has no native oxide, interlayer, hydrogen or fixed charge. Both of the channel's faces end in In. The insulator has just enough extra anions to take the electrons of the faces' cut bonds. The insulator was melted and quenched between the faces by the learned potential PET-MAD, with every mass set to 25 u, under restraints that keep the channel whole, its back bonds free of anions, the anions apart and the film unpolarised. Then r²SCAN relaxed it for up to about eight steps at one k-point, with the channel's inner planes held, and lined up the two sides by the potentials at their atoms. The insulator's edges are medians over 6 cells of the glass alone, which PET-MAD quenched and r²SCAN relaxed. They are from PBE0 with 1/ε∞ of exact exchange, in one snapshot of PET-MAD's zero-point and 300 K vibrations. The channel's edges are HSE06's at r²SCAN's lattice, with the valence edge raised as spin–orbit coupling raises r²SCAN's. The code is our DFT code, but for the channel's lattice and spin–orbit shift and the glass's ε∞, which are VASP's.", "check_against_measurements": {"summary": "This method failed its check, against internal photoemission from one group on 12 channels and photoemission from seven groups on silicon. Between channels, a change in the insulator's conduction edge over the channel's valence edge was 0.68 eV off (root mean square), where 0.5 was allowed and predicting no change gives 0.70. A change of insulator was 0.69 eV off for electrons, against 0.64, and 0.87 for holes, against 0.92. Without silica, both were about twice as far off as predicting no change. Against internal photoemission, the conduction edges of insulators other than silica lay 0.5 eV too low on silicon, on average, and 0.5 eV too high on germanium. Barriers for holes were 0.7 eV too high on average, and Al₂O₃'s and HfO₂'s on silicon 0.9 to 2.3 eV too high. Nine of the alloy channels weren't compared, SiGe among them. The channel's gap, which the barrier for electrons subtracts, is unchecked, as are the density, the permittivity and the bonds.", "properties": {}}, "caveats": ["The potential feels no long-range field, and it sets where the ions near the interface end up, and so the interface's dipole. Melting eight pairs again in r²SCAN moved their mean barriers by up to 0.7 eV, and the standard errors leave that out.", "A stack has a gap if r²SCAN gives it over 0.3 eV at its one k-point. The others are averaged in, and the mean is unsound if they are the majority.", "By our own rule, a cell is partly crystallised if its cations' strongest Bragg peak is over half a perfect crystal's. Glassy ones have 0.15 to 0.4 of it, and some lie between.", "The hybrid's gaps of these glasses can miss those of real films by about 2 eV either way. Silica's is 9.9 eV against a measured 8.9 (Afanas'ev and Stesmans, 2000)."], "this_stack": {"electron_barrier_ev": 1.888, "hole_barrier_ev": 3.448, "r2scan_gap_at_one_k_point_ev": 1.739}, "mean_of_all_stacks": {"electron_barrier_ev": 1.752, "hole_barrier_ev": 3.585, "percent_with_a_gap": 100.0}, "partly_crystallised": false, "strongest_bragg_peak_of_the_cations": 0.15, "mean_atom_of_the_channel_faces": {"bonds_to_insulator_anions": 2.375, "bonds_to_insulator_cations": 0.25, "bonds_along_the_face": 0.0, "share_with_under_four_bonds": 0.0}, "largest_force_left_ev_angstrom": 0.126, "quench_ps": 14.1, "structure_from_learned_potential": {"lattice_angstrom": [[11.81, 0.0, 0.0], [0.0, 11.81, 0.0], [0.0, 0.0, 33.249]], "sites_fractional": [["In", 0.0089, 0.0051, 0.4377], ["In", 0.2664, 0.2282, 0.4557], ["In", 0.9922, 0.4881, 0.4351], ["In", 0.2685, 0.7623, 0.4477], ["In", 0.4795, 0.9784, 0.4443], ["In", 0.7633, 0.2754, 0.4511], ["In", 0.5173, 0.5348, 0.4407], ["In", 0.7617, 0.7611, 0.4366], ["P", 0.1405, 0.3638, 0.4048], ["P", 0.3782, 0.1247, 0.4005], ["P", 0.1357, 0.8731, 0.3996], ["P", 0.3711, 0.6295, 0.398], ["P", 0.6274, 0.3794, 0.4033], ["P", 0.876, 0.1412, 0.4028], ["P", 0.6277, 0.8834, 0.3982], ["P", 0.8779, 0.6253, 0.3948], ["In", 0.0058, 0.2544, 0.3561], ["In", 0.2544, 0.0032, 0.3553], ["In", 0.0068, 0.7556, 0.3545], ["In", 0.251, 0.4974, 0.356], ["In", 0.5025, 0.2519, 0.3572], ["In", 0.7555, 0.0079, 0.3563], ["In", 0.5016, 0.7543, 0.3555], ["In", 0.7471, 0.4976, 0.3544], ["P", 0.125, 0.125, 0.3108], ["P", 0.375, 0.375, 0.3108], ["P", 0.125, 0.625, 0.3108], ["P", 0.375, 0.875, 0.3108], ["P", 0.625, 0.125, 0.3108], ["P", 0.875, 0.375, 0.3108], ["P", 0.625, 0.625, 0.3108], ["P", 0.875, 0.875, 0.3108], ["In", 0.0, 0.0, 0.2664], ["In", 0.25, 0.25, 0.2664], ["In", 0.0, 0.5, 0.2664], ["In", 0.25, 0.75, 0.2664], ["In", 0.5, 0.0, 0.2664], ["In", 0.75, 0.25, 0.2664], ["In", 0.5, 0.5, 0.2664], ["In", 0.75, 0.75, 0.2664], ["P", 0.125, 0.375, 0.222], ["P", 0.375, 0.125, 0.222], ["P", 0.125, 0.875, 0.222], ["P", 0.375, 0.625, 0.222], ["P", 0.625, 0.375, 0.222], ["P", 0.875, 0.125, 0.222], ["P", 0.625, 0.875, 0.222], ["P", 0.875, 0.625, 0.222], ["In", 0.0, 0.25, 0.1776], ["In", 0.25, 0.0, 0.1776], ["In", 0.0, 0.75, 0.1776], ["In", 0.25, 0.5, 0.1776], ["In", 0.5, 0.25, 0.1776], ["In", 0.75, 0.0, 0.1776], ["In", 0.5, 0.75, 0.1776], ["In", 0.75, 0.5, 0.1776], ["P", 0.125, 0.125, 0.1332], ["P", 0.375, 0.375, 0.1332], ["P", 0.125, 0.625, 0.1332], ["P", 0.375, 0.875, 0.1332], ["P", 0.625, 0.125, 0.1332], ["P", 0.875, 0.375, 0.1332], ["P", 0.625, 0.625, 0.1332], ["P", 0.875, 0.875, 0.1332], ["In", 0.9958, 0.0032, 0.0878], ["In", 0.251, 0.2468, 0.0894], ["In", 0.0087, 0.4922, 0.0888], ["In", 0.2473, 0.7526, 0.0888], ["In", 0.5042, 0.9934, 0.0909], ["In", 0.7592, 0.2447, 0.0887], ["In", 0.5092, 0.4926, 0.0922], ["In", 0.7521, 0.7492, 0.0868], ["P", 0.1318, 0.3684, 0.0428], ["P", 0.3665, 0.1049, 0.0485], ["P", 0.1154, 0.8737, 0.0442], ["P", 0.3866, 0.6221, 0.0533], ["P", 0.6256, 0.3663, 0.0467], ["P", 0.8866, 0.133, 0.0381], ["P", 0.617, 0.8694, 0.0448], ["P", 0.8836, 0.6145, 0.0448], ["In", 0.0548, 0.2204, 0.9914], ["In", 0.2553, 0.9757, 0.9983], ["In", 0.0068, 0.7334, 0.999], ["In", 0.2716, 0.4991, 0.0063], ["In", 0.4847, 0.2422, 0.0111], ["In", 0.7185, 0.0263, 0.0079], ["In", 0.487, 0.7249, 0.9966], ["In", 0.7603, 0.4804, 0.0043], ["O", 0.4348, 0.2589, 0.4841], ["O", 0.5681, 0.5108, 0.7036], ["O", 0.0473, 0.0748, 0.7646], ["O", 0.7114, 0.9909, 0.9454], ["O", 0.5631, 0.8261, 0.7479], ["Nb", 0.9187, 0.4896, 0.5233], ["O", 0.2401, 0.321, 0.5113], ["O", 0.7073, 0.3653, 0.8979], ["O", 0.5892, 0.6909, 0.5437], ["O", 0.4495, 0.9706, 0.8044], ["O", 0.8371, 0.1519, 0.5643], ["O", 0.7726, 0.7627, 0.5064], ["O", 0.1356, 0.8755, 0.7528], ["O", 0.6427, 0.7712, 0.8401], ["O", 0.8838, 0.5051, 0.8984], ["O", 0.9629, 0.5635, 0.5772], ["Si", 0.1586, 0.0108, 0.7498], ["O", 0.8043, 0.8032, 0.9736], ["O", 0.1543, 0.4614, 0.5976], ["O", 0.4423, 0.6886, 0.69], ["O", 0.8869, 0.8802, 0.4548], ["O", 0.3979, 0.0891, 0.5672], ["Si", 0.4655, 0.4373, 0.7228], ["O", 0.103, 0.1488, 0.891], ["Si", 0.1858, 0.7764, 0.7813], ["O", 0.1945, 0.1211, 0.9696], ["O", 0.0776, 0.3182, 0.9419], ["O", 0.9098, 0.2817, 0.8939], ["O", 0.0244, 0.6531, 0.6596], ["Si", 0.7007, 0.7206, 0.9545], ["O", 0.3202, 0.2352, 0.9107], ["O", 0.0759, 0.7254, 0.8033], ["O", 0.6721, 0.7219, 0.6838], ["O", 0.1406, 0.7284, 0.5793], ["O", 0.4973, 0.8937, 0.5642], ["Si", 0.8056, 0.8838, 0.6101], ["Nb", 0.6391, 0.3924, 0.603], ["O", 0.6827, 0.5344, 0.6268], ["O", 0.4893, 0.4118, 0.7696], ["O", 0.3243, 0.3567, 0.5753], ["O", 0.4947, 0.3742, 0.9193], ["O", 0.8893, 0.0607, 0.7076], ["Si", 0.482, 0.4558, 0.815], ["Nb", 0.2409, 0.0912, 0.91], ["Si", 0.3163, 0.9702, 0.816], ["O", 0.587, 0.1296, 0.9789], ["O", 0.0382, 0.3829, 0.5326], ["Nb", 0.5558, 0.0546, 0.9255], ["O", 0.5749, 0.184, 0.893], ["O", 0.9895, 0.585, 0.4907], ["O", 0.4276, 0.1057, 0.6522], ["O", 0.7966, 0.9114, 0.8764], ["O", 0.715, 0.6708, 0.7743], ["O", 0.351, 0.4605, 0.8292], ["O", 0.6906, 0.1405, 0.6861], ["O", 0.259, 0.0458, 0.7805], ["O", 0.4157, 0.8312, 0.4617], ["O", 0.6693, 0.979, 0.8146], ["O", 0.2086, 0.7373, 0.9165], ["Nb", 0.4112, 0.3653, 0.5215], ["Si", 0.8123, 0.0922, 0.6699], ["O", 0.8357, 0.3797, 0.9628], ["O", 0.5484, 0.3799, 0.5572], ["Si", 0.1398, 0.7897, 0.5337], ["O", 0.6226, 0.0886, 0.5635], ["O", 0.5773, 0.9453, 0.8845], ["O", 0.0064, 0.7967, 0.5231], ["O", 0.3246, 0.8175, 0.9809], ["O", 0.1913, 0.0229, 0.7023], ["Si", 0.3642, 0.3512, 0.9317], ["Nb", 0.0834, 0.6055, 0.6083], ["O", 0.8639, 0.192, 0.6427], ["Si", 0.1326, 0.0409, 0.5171], ["O", 0.0011, 0.8034, 0.9387], ["O", 0.43, 0.4936, 0.4925], ["O", 0.5947, 0.2815, 0.6371], ["O", 0.8744, 0.4002, 0.4738], ["O", 0.0004, 0.0177, 0.5035], ["O", 0.7428, 0.9315, 0.7439], ["O", 0.2228, 0.9666, 0.6292], ["O", 0.7599, 0.6858, 0.912], ["O", 0.0126, 0.2711, 0.5945], ["O", 0.2483, 0.6829, 0.7536], ["Si", 0.1129, 0.8343, 0.9103], ["Nb", 0.3073, 0.0951, 0.6137], ["Nb", 0.2199, 0.4647, 0.8631], ["O", 0.1058, 0.3512, 0.8622], ["O", 0.9367, 0.0253, 0.946], ["Nb", 0.854, 0.9124, 0.9303], ["O", 0.0417, 0.878, 0.6689], ["O", 0.7927, 0.3502, 0.5909], ["O", 0.223, 0.2188, 0.618], ["Nb", 0.7306, 0.7749, 0.7319], ["Si", 0.9862, 0.7951, 0.8307], ["O", 0.4049, 0.0358, 0.9371], ["O", 0.1517, 0.5904, 0.86], ["O", 0.9117, 0.7014, 0.8549], ["O", 0.364, 0.3504, 0.9808], ["Si", 0.7309, 0.1225, 0.5345], ["O", 0.5488, 0.3643, 0.8427], ["Si", 0.9561, 0.7706, 0.67], ["O", 0.1824, 0.0794, 0.4732], ["O", 0.0602, 0.8589, 0.8665], ["O", 0.7675, 0.0106, 0.5094], ["O", 0.3657, 0.6133, 0.9619], ["O", 0.648, 0.6301, 0.4678], ["O", 0.2708, 0.84, 0.8131], ["O", 0.8297, 0.128, 0.7902], ["Si", 0.6551, 0.6493, 0.8184], ["O", 0.1527, 0.14, 0.55], ["O", 0.207, 0.7158, 0.5021], ["O", 0.4742, 0.4861, 0.6315], ["Si", 0.0466, 0.2754, 0.8974], ["Nb", 0.3301, 0.4999, 0.6061], ["O", 0.6653, 0.6135, 0.9822], ["O", 0.7387, 0.5701, 0.8443], ["Si", 0.5697, 0.785, 0.5788], ["Nb", 0.8934, 0.0201, 0.7652], ["Si", 0.5089, 0.0232, 0.5466], ["O", 0.3451, 0.4982, 0.715], ["O", 0.2427, 0.5937, 0.6465], ["Nb", 0.5373, 0.1786, 0.6842], ["O", 0.5252, 0.0816, 0.7315], ["O", 0.5838, 0.7894, 0.9506], ["Nb", 0.8792, 0.8921, 0.5142], ["Nb", 0.1504, 0.3036, 0.5638], ["O", 0.1625, 0.6456, 0.9862], ["O", 0.6899, 0.8335, 0.5931], ["O", 0.5186, 0.7175, 0.6171], ["O", 0.5365, 0.5825, 0.8164], ["Si", 0.8804, 0.2405, 0.5977], ["O", 0.783, 0.9828, 0.6425], ["O", 0.5111, 0.037, 0.4997], ["Si", 0.835, 0.3824, 0.9143], ["O", 0.3528, 0.5923, 0.5676], ["O", 0.1829, 0.9228, 0.5357], ["O", 0.8849, 0.7643, 0.7122], ["Si", 0.2648, 0.7059, 0.9595], ["O", 0.2439, 0.803, 0.683], ["Nb", 0.2983, 0.6541, 0.6988], ["Si", 0.828, 0.6151, 0.8775], ["Si", 0.6739, 0.899, 0.8539], ["O", 0.7064, 0.2275, 0.5053], ["O", 0.7632, 0.5475, 0.5314], ["Si", 0.5836, 0.322, 0.887], ["Si", 0.1739, 0.9151, 0.6717], ["Nb", 0.5734, 0.9673, 0.7685], ["O", 0.9186, 0.886, 0.8032], ["O", 0.469, 0.3079, 0.7041], ["O", 0.2809, 0.4512, 0.9162], ["O", 0.2939, 0.0267, 0.86], ["O", 0.1768, 0.9455, 0.9275], ["O", 0.869, 0.7812, 0.6332], ["Nb", 0.5726, 0.6147, 0.6577], ["O", 0.8795, 0.9194, 0.5719], ["Si", 0.6897, 0.6529, 0.5141]]}, "structure_after_r2scan": {"lattice_angstrom": [[11.81, 0.0, 0.0], [0.0, 11.81, 0.0], [0.0, 0.0, 33.249]], "sites_fractional": [["In", 0.0089, 0.006, 0.4382], ["In", 0.258, 0.2257, 0.4539], ["In", 0.9866, 0.4858, 0.4359], ["In", 0.2674, 0.7581, 0.4464], ["In", 0.4764, 0.9757, 0.443], ["In", 0.7574, 0.2707, 0.4503], ["In", 0.5116, 0.5311, 0.44], ["In", 0.7582, 0.7592, 0.4361], ["P", 0.137, 0.3643, 0.4053], ["P", 0.3743, 0.1226, 0.3998], ["P", 0.1331, 0.8719, 0.3997], ["P", 0.3685, 0.6261, 0.3966], ["P", 0.6235, 0.3772, 0.4029], ["P", 0.8751, 0.1403, 0.4029], ["P", 0.6269, 0.8836, 0.3977], ["P", 0.8746, 0.6228, 0.3949], ["In", 0.0044, 0.2536, 0.356], ["In", 0.2518, 0.0004, 0.3549], ["In", 0.0047, 0.7536, 0.3547], ["In", 0.2482, 0.4948, 0.3554], ["In", 0.4998, 0.2495, 0.3568], ["In", 0.7558, 0.0069, 0.356], ["In", 0.5005, 0.7532, 0.3557], ["In", 0.7446, 0.4951, 0.3542], ["P", 0.125, 0.125, 0.3108], ["P", 0.375, 0.375, 0.3108], ["P", 0.125, 0.625, 0.3108], ["P", 0.375, 0.875, 0.3108], ["P", 0.625, 0.125, 0.3108], ["P", 0.875, 0.375, 0.3108], ["P", 0.625, 0.625, 0.3108], ["P", 0.875, 0.875, 0.3108], ["In", 0.0, 0.0, 0.2664], ["In", 0.25, 0.25, 0.2664], ["In", 0.0, 0.5, 0.2664], ["In", 0.25, 0.75, 0.2664], ["In", 0.5, 0.0, 0.2664], ["In", 0.75, 0.25, 0.2664], ["In", 0.5, 0.5, 0.2664], ["In", 0.75, 0.75, 0.2664], ["P", 0.125, 0.375, 0.222], ["P", 0.375, 0.125, 0.222], ["P", 0.125, 0.875, 0.222], ["P", 0.375, 0.625, 0.222], ["P", 0.625, 0.375, 0.222], ["P", 0.875, 0.125, 0.222], ["P", 0.625, 0.875, 0.222], ["P", 0.875, 0.625, 0.222], ["In", 0.0, 0.25, 0.1776], ["In", 0.25, 0.0, 0.1776], ["In", 0.0, 0.75, 0.1776], ["In", 0.25, 0.5, 0.1776], ["In", 0.5, 0.25, 0.1776], ["In", 0.75, 0.0, 0.1776], ["In", 0.5, 0.75, 0.1776], ["In", 0.75, 0.5, 0.1776], ["P", 0.125, 0.125, 0.1332], ["P", 0.375, 0.375, 0.1332], ["P", 0.125, 0.625, 0.1332], ["P", 0.375, 0.875, 0.1332], ["P", 0.625, 0.125, 0.1332], ["P", 0.875, 0.375, 0.1332], ["P", 0.625, 0.625, 0.1332], ["P", 0.875, 0.875, 0.1332], ["In", 0.9925, 0.0061, 0.0872], ["In", 0.2467, 0.2514, 0.0887], ["In", 0.0059, 0.4953, 0.0878], ["In", 0.2442, 0.7556, 0.0882], ["In", 0.5002, 0.9977, 0.0905], ["In", 0.7565, 0.2469, 0.0875], ["In", 0.5044, 0.4972, 0.0915], ["In", 0.7489, 0.7525, 0.0866], ["P", 0.13, 0.3738, 0.0405], ["P", 0.3628, 0.1105, 0.0472], ["P", 0.1139, 0.8796, 0.0429], ["P", 0.3826, 0.6264, 0.0512], ["P", 0.6225, 0.3719, 0.0454], ["P", 0.8818, 0.1336, 0.0361], ["P", 0.6117, 0.8724, 0.044], ["P", 0.882, 0.6209, 0.0434], ["In", 0.0471, 0.2272, 0.9895], ["In", 0.2513, 0.9863, 0.9962], ["In", 0.0031, 0.7429, 0.9971], ["In", 0.2673, 0.5075, 0.0026], ["In", 0.48, 0.2492, 0.0096], ["In", 0.7131, 0.0256, 0.0049], ["In", 0.4821, 0.7337, 0.9948], ["In", 0.7556, 0.4893, 0.003], ["O", 0.4232, 0.2519, 0.483], ["O", 0.553, 0.5045, 0.7003], ["O", 0.0364, 0.0753, 0.761], ["O", 0.7058, 0.0012, 0.9418], ["O", 0.556, 0.8252, 0.744], ["Nb", 0.9055, 0.489, 0.5228], ["O", 0.2279, 0.3128, 0.5111], ["O", 0.6975, 0.3759, 0.8952], ["O", 0.5845, 0.6973, 0.5436], ["O", 0.4375, 0.9648, 0.8008], ["O", 0.8274, 0.1478, 0.561], ["O", 0.7667, 0.7622, 0.5037], ["O", 0.1248, 0.8748, 0.7491], ["O", 0.6267, 0.7817, 0.8371], ["O", 0.8731, 0.5146, 0.897], ["O", 0.9561, 0.5605, 0.5765], ["Si", 0.1473, 0.0102, 0.7464], ["O", 0.7991, 0.8194, 0.9729], ["O", 0.1464, 0.4574, 0.5954], ["O", 0.4323, 0.6858, 0.6892], ["O", 0.8872, 0.8779, 0.453], ["O", 0.3912, 0.0936, 0.5653], ["Si", 0.4481, 0.4326, 0.7195], ["O", 0.0966, 0.1611, 0.8873], ["Si", 0.1742, 0.7767, 0.7783], ["O", 0.1871, 0.1284, 0.966], ["O", 0.0677, 0.3259, 0.94], ["O", 0.9006, 0.2914, 0.8913], ["O", 0.0215, 0.6497, 0.6594], ["Si", 0.6972, 0.7347, 0.9543], ["O", 0.311, 0.2464, 0.9069], ["O", 0.0636, 0.7261, 0.7999], ["O", 0.664, 0.7171, 0.6827], ["O", 0.1358, 0.7222, 0.5771], ["O", 0.4836, 0.8924, 0.5658], ["Si", 0.7952, 0.8718, 0.6102], ["Nb", 0.6256, 0.3914, 0.6015], ["O", 0.6763, 0.5328, 0.6256], ["O", 0.4692, 0.416, 0.7668], ["O", 0.3169, 0.3535, 0.574], ["O", 0.4832, 0.3891, 0.9147], ["O", 0.8645, 0.079, 0.7082], ["Si", 0.4696, 0.4629, 0.812], ["Nb", 0.2326, 0.0999, 0.9067], ["Si", 0.3045, 0.971, 0.813], ["O", 0.5798, 0.1339, 0.977], ["O", 0.0303, 0.3836, 0.5311], ["Nb", 0.5479, 0.0658, 0.9234], ["O", 0.5649, 0.1958, 0.8911], ["O", 0.9752, 0.5858, 0.4906], ["O", 0.4042, 0.1062, 0.6477], ["O", 0.7856, 0.9186, 0.8725], ["O", 0.7098, 0.6753, 0.7742], ["O", 0.3411, 0.4697, 0.8286], ["O", 0.6628, 0.1142, 0.6743], ["O", 0.2491, 0.0445, 0.7765], ["O", 0.419, 0.8223, 0.4567], ["O", 0.6575, 0.9875, 0.811], ["O", 0.2031, 0.7478, 0.9142], ["Nb", 0.402, 0.3593, 0.5203], ["Si", 0.7969, 0.0887, 0.667], ["O", 0.8248, 0.3863, 0.9605], ["O", 0.5403, 0.3747, 0.5545], ["Si", 0.1351, 0.7834, 0.5316], ["O", 0.6164, 0.0798, 0.5618], ["O", 0.5672, 0.9583, 0.8816], ["O", 0.002, 0.7963, 0.5222], ["O", 0.3196, 0.8283, 0.9786], ["O", 0.1783, 0.0219, 0.6988], ["Si", 0.3554, 0.3601, 0.9291], ["Nb", 0.0764, 0.6032, 0.6073], ["O", 0.8464, 0.1896, 0.6396], ["Si", 0.1316, 0.036, 0.5179], ["O", 0.9943, 0.8115, 0.9364], ["O", 0.4169, 0.485, 0.4897], ["O", 0.5823, 0.2805, 0.6354], ["O", 0.8659, 0.3975, 0.4739], ["O", 0.997, 0.0177, 0.5061], ["O", 0.7343, 0.9319, 0.7418], ["O", 0.2054, 0.9676, 0.6252], ["O", 0.7588, 0.7025, 0.9116], ["O", 0.9997, 0.264, 0.5907], ["O", 0.2378, 0.6836, 0.7505], ["Si", 0.1046, 0.8413, 0.9074], ["Nb", 0.2812, 0.0982, 0.607], ["Nb", 0.2109, 0.4761, 0.863], ["O", 0.095, 0.3655, 0.8607], ["O", 0.9304, 0.0361, 0.9387], ["Nb", 0.847, 0.9214, 0.9261], ["O", 0.0299, 0.8754, 0.6658], ["O", 0.7802, 0.3472, 0.5881], ["O", 0.2069, 0.2257, 0.618], ["Nb", 0.7228, 0.7758, 0.7307], ["Si", 0.9758, 0.7977, 0.8276], ["O", 0.3958, 0.0475, 0.9338], ["O", 0.1449, 0.603, 0.8591], ["O", 0.8989, 0.7051, 0.8511], ["O", 0.3606, 0.3558, 0.9781], ["Si", 0.7207, 0.1171, 0.5317], ["O", 0.541, 0.3724, 0.8388], ["Si", 0.9479, 0.7654, 0.6679], ["O", 0.1743, 0.0783, 0.4735], ["O", 0.0493, 0.8613, 0.8634], ["O", 0.7627, 0.0104, 0.5047], ["O", 0.3625, 0.6253, 0.9591], ["O", 0.638, 0.6291, 0.4674], ["O", 0.2568, 0.8414, 0.8105], ["O", 0.8235, 0.1334, 0.7912], ["Si", 0.6423, 0.6576, 0.8173], ["O", 0.16, 0.1274, 0.5535], ["O", 0.1999, 0.7081, 0.4996], ["O", 0.4714, 0.4797, 0.6268], ["Si", 0.0376, 0.2857, 0.8951], ["Nb", 0.3251, 0.498, 0.6037], ["O", 0.6636, 0.6261, 0.9813], ["O", 0.7198, 0.581, 0.8462], ["Si", 0.5558, 0.7836, 0.5803], ["Nb", 0.881, 0.0267, 0.764], ["Si", 0.4983, 0.0198, 0.5465], ["O", 0.3295, 0.4943, 0.7091], ["O", 0.2362, 0.5939, 0.6422], ["Nb", 0.516, 0.1717, 0.6792], ["O", 0.5136, 0.0805, 0.7287], ["O", 0.5793, 0.801, 0.949], ["Nb", 0.8758, 0.8929, 0.512], ["Nb", 0.1395, 0.3071, 0.563], ["O", 0.1586, 0.6552, 0.9837], ["O", 0.6694, 0.8318, 0.6007], ["O", 0.4993, 0.7081, 0.6158], ["O", 0.5252, 0.5896, 0.8119], ["Si", 0.8662, 0.2372, 0.5947], ["O", 0.7984, 0.9694, 0.6435], ["O", 0.5001, 0.0271, 0.4995], ["Si", 0.8249, 0.3908, 0.9122], ["O", 0.3461, 0.584, 0.5633], ["O", 0.1833, 0.9149, 0.5329], ["O", 0.8754, 0.7623, 0.7097], ["Si", 0.2605, 0.7167, 0.9571], ["O", 0.2349, 0.803, 0.6786], ["Nb", 0.2875, 0.654, 0.6959], ["Si", 0.8168, 0.6249, 0.8768], ["Si", 0.6619, 0.9093, 0.851], ["O", 0.691, 0.2225, 0.5031], ["O", 0.7522, 0.5487, 0.5309], ["Si", 0.5738, 0.3333, 0.8838], ["Si", 0.162, 0.9142, 0.6682], ["Nb", 0.5614, 0.9672, 0.7654], ["O", 0.9088, 0.8883, 0.7999], ["O", 0.4527, 0.3029, 0.7015], ["O", 0.2686, 0.4617, 0.9168], ["O", 0.2839, 0.0323, 0.8561], ["O", 0.1666, 0.9552, 0.923], ["O", 0.8639, 0.7663, 0.6297], ["Nb", 0.5661, 0.6114, 0.6565], ["O", 0.8538, 0.9062, 0.5688], ["Si", 0.6812, 0.6558, 0.5131]]}, "definitions": "The barrier for holes is the channel's valence edge less the insulator's, and that for electrons is the insulator's conduction edge less the channel's. By our own rule, the glass's valence edge passes over one filled level for every 20 anions, which in oxides usually puts it 0.2 to 0.7 eV under the highest, and with nitrogen can put it further. Its conduction edge passes over up to as many empty levels that are spread over fewer than ten atoms.", "run_times": ["r²SCAN and HSE06 on the channel's crystal in our DFT code (8 atoms): 28 s on 16 vCPUs (AMD EPYC).", "melt, quench and vibrations of the glass with PET-MAD, 6 runs (112 atoms): 2,250 to 2,415 s each on 4 vCPUs (AMD EPYC).", "r²SCAN relaxation of the glass in our DFT code, 6 runs (112 atoms): 151 to 645 s each on 16 vCPUs (AMD EPYC, Intel Xeon).", "levels of the glass in our DFT code, once with HSE06 and twice with dielectric-dependent PBE0, 6 runs (112 atoms): 336 to 1,456 s each on 16 vCPUs (AMD EPYC, Intel Xeon).", "melt and quench of the insulator on the channel with PET-MAD, 10 runs (244 atoms): 510 to 2,086 s each on 16 vCPUs (AMD EPYC, Intel Xeon).", "r²SCAN relaxation of the stack in our DFT code, 10 runs (244 atoms): 252 to 697 s each on 16 vCPUs (AMD EPYC, Intel Xeon)."]}